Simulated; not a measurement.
{"formula": "BaY4Si5O17", "space_group": "P2_1/m", "property": "point defect", "of": {"defect": "O vacancy", "site": ["O", "2a", 0, 0, 0]}, "method": {"name": "DD-RSH-CAM supercell at one k-point, with the atoms held where r²SCAN left them after a search in PBEsol, and corrected for its size", "program": "VASP 6.6.1, with our DFT code for the band gap and the permittivities, and pydefect 0.10.1 for the correction", "known_error": "Seven anion vacancies' levels were 0.2 eV from measured ones on average."}, "notes": ["The exact exchange is cut off at 8.0 Å, the radius of a sphere of the supercell's volume, but the nearest images lie only 10.0 Å apart. A bond's or an ion's electrons spread over an Å or two, so they partly exchange with their own copies, which lowers the valence band, and can put a level in DD-RSH-CAM too high in the gap by perhaps 0.2 eV.", "The remaining notes are on the crystal's structure and ground state.", "The gap in r²SCAN is typically 20 to 30% too narrow, by our tests."], "caution": "Some of these results are doubtful; see the notes after them.", "structure": {"cell": {"a": 5.542, "b": 19.794, "c": 6.881, "beta": 106.65}, "sites": [["Ba", "2e", 0.2433, 0.25, 0.3107], ["Y", "4f", 0.3011, 0.0389, 0.6182], ["Y", "4f", 0.3523, 0.6584, 0.0185], ["Si", "2e", 0.0644, 0.25, 0.7807], ["Si", "4f", 0.1968, 0.0608, 0.0956], ["Si", "4f", 0.2284, 0.6358, 0.4927], ["O", "2a", 0, 0, 0], ["O", "2e", 0.3559, 0.25, 0.9186], ["O", "2e", 0.8665, 0.25, 0.9142], ["O", "4f", 0.0184, 0.1837, 0.6304], ["O", "4f", 0.0437, 0.1284, 0.1151], ["O", "4f", 0.1031, 0.5635, 0.5188], ["O", "4f", 0.3624, 0.6735, 0.703], ["O", "4f", 0.3696, 0.0732, 0.9412], ["O", "4f", 0.3741, 0.0342, 0.3131], ["O", "4f", 0.4194, 0.6295, 0.3516]], "relaxed_in": "r²SCAN", "starting_structure": "a calculated one from the Materials Project"}, "values": {"stable_charges": null, "transition_levels": null}, "ground_state": {"method": "r²SCAN", "program": "our DFT code", "energy_above_hull_meV_per_atom": 0, "magnetic_order": "none"}, "notes_on_the_results": {"notes": ["Charges from +2 to 0 were calculated, in a supercell of 162 atoms whose images lie 10.0 Å apart. There, at one mean-value k-point, away from Γ, VASP relaxed ten defect structures with PBEsol, and then, with r²SCAN, the best at each charge that the defect held. A relaxation stops, often at its first step in the second functional, once it is predicted to gain under 4 meV more in the first or 8 meV in the second, and that gain is counted. One that runs out of steps may have up to 50 meV left. The size correction (after Kumagai and Oba) uses a static permittivity of 8.8 to 10.8 by axis. Of three sites it is on the one that is lowest at a charge of +2, by 2.52 and 3.56 eV in PBEsol. Its other charges were started only there, and on another site its levels may differ. Of the ten sites that O has, only three were calculated.", "VASP then ran DD-RSH-CAM on three of the defect's structures and on the perfect cell, with the atoms held. Those are the states that were stable in r²SCAN or might become so, and the hybrid hasn't tested any other charge. The valence-band top is the perfect cell's highest level, moved by r²SCAN's step from its k-point to the true top, and the gap of 8.7 eV is DD-RSH-CAM's by our DFT code. DD-RSH-CAM's share of exact exchange falls from 100% at short range to 33% at long range, which is the inverse of the crystal's electronic permittivity, and is half way between at 0.3 Å.", "Its levels in DD-RSH-CAM aren't settled, since the exact exchange reaches too far for a supercell of this shape.", "Counting from the valence-band top, the study from r²SCAN's energies, in HSE06's gap of 6.6 eV, has (+2/0) at 3.91 eV. That puts (+2/0) 2.73 eV below HSE06's conduction-band bottom.", "These further numbers aren't settled. By DD-RSH-CAM's own states, at +2, +1 and 0, (+2/0) lies 3.09 eV below the conduction-band bottom."]}, "run_times": {"this_property": ["Our DFT code, r²SCAN DFPT permittivity and Born charges with their ground state (54 atoms, 12 k-points, further k-points of its own for the field's response): 57 s on 16 vCPUs (AMD EPYC).", "Our DFT code, RPA@r²SCAN dielectric matrix at one q-point with its ground state (54 atoms, 3 k-points, 3,017 empty bands, 100 eV screening cutoff): 6.1 min on 16 vCPUs (AMD EPYC).", "Our DFT code, DD-RSH-CAM single point (54 atoms, 10 k-points): 3.6 min on 32 vCPUs (AMD EPYC).", "Our DFT code, DD-RSH-CAM's screened stand-in single point with band energies (54 atoms, 10 k-points, bands at 2 k-points): 4.0 min on 32 vCPUs (AMD EPYC).", "Our DFT code, r²SCAN single point (54 atoms, 12 k-points): 11 s on 16 vCPUs (AMD EPYC).", "Our DFT code, HSE06 single point with band energies (54 atoms, 10 k-points, bands at 2 k-points): 4.4 min on 32 vCPUs (AMD EPYC).", "Our DFT code, r²SCAN single point with band energies (54 atoms, 24 k-points, bands at 4 k-points): 20 s on 16 vCPUs (AMD EPYC).", "Our DFT code, r²SCAN DFPT Γ-point phonons, permittivity and Born charges with their ground state (54 atoms, 12 k-points, further k-points of its own for the field's response): 5.2 min on 16 vCPUs (AMD EPYC).", "pydefect, finite-size charge corrections, 10 runs: 2 to 4 s each on 4 vCPUs, summing to 35 s.", "Its runs, timed or not, include those on the perfect crystal, and the semilocal search for the defect's structures."]}}